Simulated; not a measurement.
{"formula": "Fe4CoGa2", "space_group": "R-3m", "property": "vacancy", "of": {"defect": "Co vacancy", "charge": 0}, "method": {"name": "r²SCAN supercell, relaxed in a fixed cell", "program": "dft", "known_error": "In 25 pure metals the vacancy's energy was 0.3 eV from the measured one on average and up to 1.1 eV off; no alloy or metallic compound was checked, and of magnetic compounds only two oxides, whose O vacancies were 0.3 and 0.9 eV too high."}, "notes": ["It is in a ferromagnetic supercell of 77 atoms that repeats every 10.3 Å.", "In the compound the chemical potential of Co is at most its element's, and wherever it is lower, the vacancy costs less by as much.", "The remaining notes are on the crystal's structure and ground state.", "r²SCAN puts the magnetic metals Cr, Fe and Co too low in energy beside many of their compounds, so one that has been made can seem unstable, most of all where that element is among its competing phases.", "r²SCAN can give a metal moments that are too large, or that the real one lacks, and can choose the wrong order."], "values": {"formation_energy_with_its_atom_put_in_its_element_eV": 0.8, "the_same_with_no_atom_moved_eV": 0.88, "element_as": "ferromagnetic fcc Co (space group Fm-3m, lower in r²SCAN than its usual form)", "change_of_net_moment_muB": -1.0}, "structure": {"cell": {"a": 4.099, "c": 17.492}, "sites": [["Fe", "6c", 0, 0, 0.137], ["Fe", "6c", 0, 0, 0.4326], ["Co", "3a", 0, 0, 0], ["Ga", "6c", 0, 0, 0.2812]], "relaxed_in": "r²SCAN", "starting_structure": "a calculated one from the Alexandria database"}, "ground_state": {"method": "r²SCAN", "program": "dft", "energy_above_hull_meV_per_atom": 64, "magnetic_order": "ferromagnetic"}, "notes_on_the_results": {"notes": ["Relaxing moves the nearest atoms: 2 Fe by 0.04 Å inwards; 6 Ga by 0.02 Å inwards.", "A learned potential (PET-OMat) gave DFT its first guess, and found no other low minimum by pushing the atoms around this vacancy."]}, "run_times": {"this_property": ["The learned potential PET-OMat, relaxations of a supercell with a vacancy (76 atoms, 1 defect position): 27 s on 16 vCPUs (AMD EPYC).", "r²SCAN relaxation in a fixed cell (76 atoms, 3×3×3 k-mesh, spin-polarised, 5 steps): 2.8 min on 16 vCPUs (AMD EPYC).", "r²SCAN relaxation in a fixed cell (77 atoms, 3×3×3 k-mesh, spin-polarised, 4 steps): 9 s on one H100 GPU.", "r²SCAN single point, 2 runs (7 atoms, spin-polarised): 37 s (297 k-points) and 16 min (1,980 k-points) on 4 vCPUs.", "r²SCAN single point (76 atoms, 3×3×3 k-mesh, spin-polarised): 2.2 min on 16 vCPUs (Intel Xeon 6975P-C).", "r²SCAN single point (76 atoms, 180 k-points, spin-polarised): 21 s on one H100 GPU.", "Together these used 2.5 vCPU-hours and 30 s of an H100.", "Its runs, timed or not, include those on the perfect crystal, but not any shared ones behind its element's energy."]}}